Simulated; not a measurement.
{"material": "amorphous Al₆₅Ti₁₉Hf₁₆ oxide", "nominal_atomic_percent": {"Al": 24.3, "Hf": 5.98, "O": 62.62, "Ti": 7.1}, "how_its_cells_were_made": "The learned potential PET-MAD-S 1.6 cooled 6 melts of about 99 atoms (starting temperature 2700 to 3400 K) at 60 to 74 K/ps, with its pressure corrected to DFT's, to 45% of their starting temperature, and then to 300 K in a few ps. VASP, in r²SCAN+rVV10 without spin, then relaxed each glass's atoms and volume at 0 K. Springs kept the hot anions from pairing. So fast a quench leaves more disorder than a real glass has, and the composition may really crystallise or unmix.", "cell": "Number 3 of 6. One cell's values scatter about the glass's.", "atoms_in_the_cell": {"Al": 24, "Hf": 6, "O": 62, "Ti": 7}, "structure": {"method": "A learned potential's quench, last relaxed in r²SCAN+rVV10 by our DFT code.", "cubic_cell_side_angstrom": 10.299, "positions_angstrom": {"Al": [[0.42, 2.51, 2.75], [3.92, 4.03, 9.33], [6.54, 4.93, 7.61], [6.5, 6.84, 0.05], [2.92, 5.22, 6.56], [7.79, 2.14, 8.0], [0.07, 9.94, 3.76], [6.25, 9.44, 2.21], [7.73, 4.54, 2.04], [5.7, 10.26, 5.04], [2.42, 0.09, 5.94], [0.47, 2.41, 7.49], [5.95, 10.15, 9.15], [4.56, 2.26, 0.72], [4.83, 5.42, 1.84], [7.9, 1.53, 3.44], [2.76, 0.6, 9.06], [9.77, 3.35, 10.18], [6.01, 3.47, 4.69], [9.73, 6.27, 0.73], [8.19, 9.08, 0.26], [0.84, 5.68, 3.88], [1.15, 5.44, 8.62], [7.55, 1.6, 0.73]], "Hf": [[3.33, 8.26, 3.8], [0.7, 7.83, 6.06], [10.04, 10.03, 8.36], [8.88, 7.46, 3.53], [5.97, 6.48, 4.46], [8.76, 4.42, 5.41]], "O": [[7.71, 2.85, 4.61], [2.87, 8.49, 5.95], [5.42, 4.5, 3.43], [3.45, 7.59, 8.52], [4.32, 4.06, 0.74], [7.41, 7.23, 5.73], [4.4, 1.95, 2.39], [0.14, 3.66, 6.22], [10.05, 8.88, 2.4], [7.83, 0.05, 1.51], [6.5, 4.84, 5.77], [5.43, 2.07, 5.59], [3.92, 0.31, 4.78], [5.15, 8.42, 4.98], [8.95, 4.68, 0.73], [9.86, 9.54, 10.28], [1.46, 1.64, 6.08], [8.38, 2.31, 9.69], [8.33, 7.32, 0.52], [1.06, 9.63, 6.9], [5.94, 1.31, 0.22], [2.83, 4.96, 8.45], [5.24, 3.85, 8.17], [6.52, 5.5, 1.26], [7.19, 10.02, 6.01], [0.68, 6.43, 9.91], [4.33, 6.65, 3.13], [2.22, 4.97, 4.84], [2.44, 8.05, 1.51], [9.65, 1.23, 3.48], [6.17, 1.37, 8.0], [1.57, 7.3, 4.19], [7.88, 5.46, 3.6], [2.01, 2.31, 3.52], [5.73, 8.84, 7.77], [7.64, 2.73, 2.08], [9.55, 8.85, 4.85], [7.8, 9.81, 8.92], [9.35, 8.26, 7.45], [1.98, 0.45, 1.66], [0.35, 2.58, 1.09], [6.97, 7.96, 3.06], [3.52, 0.66, 7.36], [6.29, 8.73, 0.39], [1.37, 6.2, 7.03], [6.66, 6.3, 8.65], [10.2, 6.29, 2.43], [4.61, 6.74, 0.46], [1.76, 9.95, 4.16], [1.13, 1.28, 8.72], [4.4, 6.2, 6.23], [3.25, 3.42, 6.41], [0.07, 3.95, 3.76], [9.26, 1.39, 7.39], [6.55, 0.41, 3.56], [4.41, 9.51, 2.46], [4.23, 9.96, 9.72], [7.95, 3.82, 7.39], [9.8, 6.2, 5.07], [0.32, 3.84, 8.73], [3.58, 2.24, 9.5], [1.92, 9.34, 9.62]], "Ti": [[4.3, 7.89, 7.01], [3.24, 0.8, 3.01], [1.69, 3.19, 5.11], [7.53, 8.58, 6.97], [1.14, 9.28, 1.04], [4.61, 2.19, 7.2], [3.6, 8.25, 10.26]]}}, "density": {"method": "The volume that VASP's r²SCAN+rVV10 gave after the learned potential's quench.", "known_error": "It was 4% from the measured density (root mean square) in 45 oxide glasses and dense films.", "g_per_cm3": 4.63}, "thermal_conductivity": {"method": "Calculated by the harmonic theory of Allen and Feldman, in r²SCAN+rVV10 without spin, by our plane-wave PAW DFT code. That relaxed the cell's atoms again at its volume, to 0.003 eV/Å, and found its force constants by perturbation theory, at 500 eV and Γ. They were interpolated to 4×4×4 wavevectors, with the long-ranged forces of the Born charges. A mode's diffusivity sums its couplings to the others by the heat flux, and we gave that sum's delta function a Gaussian's standard deviation of 1.4 meV, which is four spacings of the lower half of the modes. The modes have Bose–Einstein statistics, and the structure is frozen at every temperature. Anharmonicity, the long free paths of sound waves, any electrons' heat and a film's interfaces are left out.", "known_error": "It usually reads low, and it failed its check on films. For about 55 bulk oxide glasses at room temperature, it gave a median 0.8 of the measured value, and 0.65 to 1.1 for eight in ten. About a quarter of those were measured as diffusivities, which we multiplied by our own heat capacities. For 19 oxide and nitride films the median was 0.8 too, but that range was 0.5 to 1.6, and it predicted the changes between one laboratory's films no better than assuming none. In–Zn and In–Ga–Zn oxides read 0.45 to 0.75, and no oxide of Hf or Zr could be checked. Other temperatures are nearly unchecked, and the cold values can be much lower still, as Si₃N₄'s was at 100 K.", "at_300_k_w_per_m_k": 1.13, "along_x_y_and_z_at_300_k_w_per_m_k": [1.13, 1.14, 1.12], "by_temperature_w_per_m_k": {"100 K": 0.44, "150 K": 0.687, "200 K": 0.88, "250 K": 1.02, "300 K": 1.13, "400 K": 1.27, "500 K": 1.35, "600 K": 1.39}}, "dielectric_response": {"method": "Perturbation theory in r²SCAN+rVV10 by our DFT code, on a shifted 2×2×2 mesh, with the ions' part from the harmonic modes at Γ. One soft mode can dominate that part in a cell.", "known_error": "These weren't themselves checked against measurements. In 356 oxide cells both constants were a median 2% above those of a method in VASP, whose static constant erred by about 25% against measured oxides. That one was 1.6 to 1.8 times too high for five of nine films with much La or Zr, and only 0.4 to 0.6 of the four highest measured constants, those of Nb₂O₅, SrTa₂O₆, LaLuO₃ and a bismuth borate.", "electronic_dielectric_constant": 3.64, "static_dielectric_constant": 13.8, "mean_born_charges_e": {"Al": 2.92, "Hf": 4.72, "O": -2.09, "Ti": 4.46}}, "run_times": ["r²SCAN+rVV10 relaxation, perturbation theory with a field and Allen–Feldman sums in our DFT code (99 atoms): 451 s on 16 vCPUs (AMD EPYC)."]}